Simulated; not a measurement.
{"formula": "YInSe3", "space_group": "R3m", "property": "band gap", "method": {"name": "HSE06, without phonons or spin–orbit coupling, but for the values that name the coupling", "program": "dft", "known_error": "In our tests on 150 semiconductors to which it gave 1 to 4 eV, HSE06 missed the measured gap by 0.3 eV on average, and was up to about 1 eV too narrow in ionic ones."}, "notes": ["The change that spin–orbit coupling makes to the gap is from HSE06 made self-consistent with it.", "In our tests on 16 gaps under 4 eV, HSE06 with the coupling was 0.2 eV narrower than measured on average, and it can be 1 eV narrower in an ionic crystal."], "structure": {"cell": {"a": 4.14, "c": 29.108}, "sites": [["Y", "3a", 0, 0, 0], ["In", "3a", 0, 0, 0.4784], ["Se", "3a", 0, 0, 0.1835], ["Se", "3a", 0, 0, 0.3912], ["Se", "3a", 0, 0, 0.6182]], "relaxed_in": "r²SCAN+rVV10", "starting_structure": "a calculated one from the Alexandria database"}, "values": {"band_gap_eV": 1.47, "gap_type": "direct", "valence_top_at": "Γ", "conduction_bottom_at": "Γ", "least_direct_gap_eV": 1.47, "band_gap_with_spin_orbit_eV": 1.32, "least_direct_gap_with_spin_orbit_eV": 1.32}, "ground_state": {"method": "r²SCAN+rVV10", "program": "dft", "energy_above_hull_meV_per_atom": 27, "band_gap_eV": 1.05, "magnetic_order": "none"}, "run_times": {"this_property": ["HSE06 single point with band energies (5 atoms, 121 k-points, bands at 1 k-point): 17 s on 16 vCPUs (AMD EPYC).", "r²SCAN+SOC single point with band energies (5 atoms, 49 k-points, with a search for the band edges over many further k-points): 8 s on 16 vCPUs (AMD EPYC).", "HSE06+SOC single point with band energies (5 atoms, 121 k-points, bands at 1 k-point): 99 s on 16 vCPUs (AMD EPYC).", "r²SCAN single point, 2 runs (5 atoms): 6 s (100 k-points) and 12 s (338 k-points) on 4 vCPUs (AMD EPYC).", "r²SCAN single point with band energies, 2 runs (5 atoms, 100 k-points): 7 s (bands at 3 k-points) and 13 s (bands at 59 k-points) on 4 vCPUs (AMD EPYC).", "Together these used 36 vCPU-minutes."]}}